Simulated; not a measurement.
{"formula": "Ti6ON5", "space_group": "C2/m", "property": "relaxed structure and formation energy", "method": {"name": "r²SCAN", "program": "dft", "known_error": "On compounds other than oxides and halides in our tests, it missed measured formation enthalpies by 0.06 eV per atom and volumes by 1.6% on average. Its competing phases and elements may have used one too. Put on one zero, their energies agreed within 0.13 meV per atom in nine of ten, but about one magnetic run in fifty ended in another state."}, "notes": ["A learned potential took the relaxation's first steps, and DFT finished it. No distortion of lower symmetry was looked for, except any that an order of spins or orbitals brings, so the crystal may be unstable against one.", "The hull is built from a list of measured and predicted phases of these elements, in the same method. Most of those were relaxed by a learned potential and then loosely by DFT, which in a few left the potential's cell as it was.", "In our tests the cohesive energies of 22 transition metals missed by 0.4 eV per atom on average, and a compound carries its elements' errors in proportion.", "The states at the Fermi level are averaged over about 0.1 eV.", "A label such as Ti1 counts that element's sites, in the structure's order.", "The formation energy is relative to ω-Ti (lower in r²SCAN than its usual form), O₂ molecules and N₂ molecules.", "Our list of phases has no other structure of this formula, so none was compared."], "structure": {"cell": {"a": 5.196, "b": 9.009, "c": 5.193, "beta": 109.44}, "sites": [["Ti", "4i", 0.2597, 0, 0.7338], ["Ti", "8j", 0.2391, 0.3261, 0.743], ["O", "2a", 0, 0, 0], ["N", "2d", 0, 0.5, 0.5], ["N", "4g", 0, 0.3343, 0], ["N", "4h", 0, 0.1641, 0.5]], "relaxed_in": "r²SCAN", "before_relaxation": {"source": "a calculated one from the Alexandria database", "space_group": "C2/m", "cell": {"a": 5.223, "b": 9.05, "c": 5.226, "beta": 109.52}, "sites": [["Ti", "4i", 0.261, 0, 0.7356], ["Ti", "8j", 0.241, 0.3253, 0.7444], ["O", "2a", 0, 0, 0], ["N", "2d", 0, 0.5, 0.5], ["N", "4g", 0, 0.3345, 0], ["N", "4h", 0, 0.1639, 0.5]]}}, "values": {"formation_energy_eV_per_atom": -2.083, "energy_above_hull_meV_per_atom": 3, "cohesive_energy_eV_per_atom": 6.66, "band_gap_eV": 0.0, "states_at_fermi_level_per_eV_per_atom": 0.49, "unenhanced_sommerfeld_coefficient_mJ_per_K2_per_mol_of_atoms": 1.16, "density_g_per_cm3": 5.41, "volume_Å3_per_atom": 9.55, "magnetic_order": "none", "dimensions_of_bonding": 3, "is_polar": false, "nearest_neighbours_Å": {"Ti–N": 2.01, "Ti–O": 2.21}, "neighbours": {"Ti1": "5 N (1 at 2.01, 2 at 2.10 and 2 at 2.13 Å) and 1 O at 2.23 Å [TiN₅O octahedron, angles 87 to 93°]", "Ti2": "5 N at 2.05 to 2.14 Å and 1 O at 2.21 Å [TiN₅O octahedron, angles 87 to 93°]", "O": "6 Ti (4 at 2.21 and 2 at 2.23 Å)", "N1": "6 Ti (2 at 2.01 and 4 at 2.13 Å)", "N2": "6 Ti (2 at 2.11, 2 at 2.12 and 2 at 2.13 Å)", "N3": "6 Ti (2 at 2.05, 2 at 2.10 and 2 at 2.14 Å)"}, "shortest_distances_of_other_pairs_Å": {"Ti–Ti": 2.89}, "lowest_mixture_of_other_formulas": [{"formula": "TiN", "space_group": "Fm-3m", "share_of_atoms": 0.833, "formation_energy_eV_per_atom": -1.943, "structure_is_from": "the Materials Project"}, {"formula": "TiO", "space_group": "P-62m", "share_of_atoms": 0.167, "formation_energy_eV_per_atom": -2.804, "structure_is_from": "the Materials Project"}], "energy_above_that_mixture_meV_per_atom": 3}, "notes_on_the_results": {"notes": ["The relaxed crystal is itself among the listed phases, one from Alexandria.", "No lower state came from starting with parallel or opposed spins."]}, "run_times": {"relaxation_and_ground_state": ["The learned potential PET-MAD, first guess at the structure, which DFT may not use (12 atoms): 14 s on 4 vCPUs (Intel Xeon).", "r²SCAN single point, 2 runs (12 atoms): 11 s (100 k-points, spin-polarised) and 11 s (288 k-points, light settings) on 4 vCPUs (AMD EPYC).", "r²SCAN single point, 9 runs: from 5 s (12 atoms, 288 k-points, spin-polarised, light settings) to 20 s (24 atoms, 144 k-points, spin-polarised, light settings) on 16 vCPUs, summing to 90 s.", "r²SCAN relaxation, 2 runs (12 atoms): 8 s (288 k-points, 6 steps) and 18 s (900 k-points, 4 steps) on 16 vCPUs (AMD EPYC).", "r²SCAN single point with band energies (12 atoms, 448 k-points, bands at 583 k-points): 14 s on 16 vCPUs (Intel Xeon).", "Together these used 37 vCPU-minutes."]}}